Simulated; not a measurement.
{"material": "amorphous SiO₂/largely crystalline HfO₂ with an oxide layer of 75% Sm and 25% Ga", "family": "dipole layers between amorphous silica and largely crystalline hafnia", "design": {"dopant": "Sm", "codopant": "Ga", "share": 25}, "added_cations_1e14_per_cm2": {"Ga": 1.81, "Sm": 5.44}, "method": "Learned potentials made this structure. NEP89 quenched the two films, and PET-MAD relaxed them, and then, with every mass set to 25 u, melted the middle of the stack at 5000 K, held it at 3200 K for 4.5 ps, cooled it to 1400 K in 9 ps and then to 100 K, and relaxed it. r²SCAN in our DFT code at 500 eV (PAW, Γ point, dipole correction) then relaxed it for up to 12 steps, towards 0.12 eV/Å. Atoms tagged 0 stayed where the potentials put them, and those tagged 2 moved as one body. The undoped stacks' and crystalline oxides' values were calculated beforehand in our DFT code, with the same PAW files. A threshold shift is the vacuum step of a blank, which is the same stack with a layer of HfO₂, less this stack's. The learned potential is poor for open 4f shells, so it melted Y in place of Sm, and only the DFT relaxation tells the two apart. There Sm is trivalent, with its 4f electrons held in the core, so their levels are left out of the gap.", "check_against_measurements": "This method missed its check: for six elements, differences between mean shifts were 0.32 V off, where 0.25 was allowed and predicting no change gives 0.44. That supports a large change's direction, and not its size. The other quantities are unchecked. No measured shift was compared for Ga. No measured shift was compared for Sm.", "limits": "There is no silicon channel, gate metal or fixed charge, and the layer was put at the interface by hand. The potentials have no explicit long-range electrostatics. PET-MAD's energies favour large dipoles more than r²SCAN's do, so it probably exaggerates differences between layers. The slab's free faces can set its gap. The melt's height is fixed by an assumed volume for each oxide, which the added thickness mostly repeats.", "note": "This is one small glass. Its step scatters from glass to glass by 0.6 to 1.2 V, depending on the layer, so only the mean of many is a prediction. A state's shares are as our DFT code divides it among the atoms, and another division would give other shares.", "caution": "Some of these results are doubtful; see the notes after them.", "zero_of_the_shifts": "The blank only adds HfO₂ to HfO₂, which should shift nothing, yet its vacuum step lies 0.26 ± 0.05 V from that of the stack with no layer, for an unknown cause. So the zero of these shifts is unsure by about that much, and those from the blank were mostly more negative than the measured ones.", "threshold_shift_of_all_cells_V": {"mean": -0.354, "standard_error": 0.072, "cells": 126, "mean_from_the_stack_with_no_layer": -0.102}, "r2SCAN": {"vacuum_step_hafnia_less_silica_eV": -1.089, "slab_gap_eV": 3.709, "highest_filled_state_shares": {"O": 0.94, "Si": 0.01, "Hf": 0.03, "Sm": 0.02, "Ga": 0.0}, "lowest_empty_state_shares": {"O": 0.57, "Si": 0.01, "Hf": 0.08, "Sm": 0.23, "Ga": 0.12}, "threshold_shift_V": -0.91, "largest_force_left_eV_per_angstrom": 0.252, "dopants": {"Ga": {"effective_coordination_number": 3.88, "oxygen_bond_angstrom": 1.835, "share_of_its_oxygens_on_Si": 0.12, "share_of_its_oxygens_on_Hf": 0.88}, "Sm": {"effective_coordination_number": 4.85, "oxygen_bond_angstrom": 2.284, "share_of_its_oxygens_on_Si": 0.38, "share_of_its_oxygens_on_Hf": 0.62}}, "Si_O_Si_bridges": 44, "oxygens_on_one_Si": 8, "O_O_bonds": 0}, "HSE06_on_that_structure": {"vacuum_step_hafnia_less_silica_eV": -1.174, "slab_gap_eV": 4.667}, "structure_from_the_learned_potentials": {"cell_angstrom": [10.5, 10.5, 29.0], "elements": "O O O O Si O O Si O O O Si O O Si O O Si O O O O O O O O O O Si O Si O Si O O Si O Si O O O O Si O Si O O Si O O Si Si Si O O Si O O O O O Si Si O Si Si O Si Si Si O O O O O O O O O O O Hf Hf O Hf Hf O O O O O O O O O O O O O Hf O Hf O Hf O O O Hf O O O O Hf O O O O O Hf O Hf O Hf Hf Hf Hf Hf Hf Hf Hf O O O Hf Hf O O Hf O O O Hf O Hf O Sm O Sm O O Sm Sm O Ga O O O O O Ga Sm Sm O O", "tags": "10111101010011110011001101001001100010001001010101010111000000010100100111211111222121211122212122222212121112221111221211211111212212222222111211111111111111111111", "positions_angstrom": [[1.139, 1.888, 9.887], [8.316, 8.392, 5.45], [4.539, 3.832, 11.679], [2.905, 2.643, 13.663], [1.431, 3.34, 13.575], [6.367, 5.7, 11.758], [6.318, 6.711, 5.271], [3.837, 3.68, 10.234], [1.421, 1.264, 5.525], [5.797, 0.422, 10.668], [6.534, 1.057, 5.95], [5.37, 5.598, 5.963], [3.536, 10.025, 9.919], [4.408, 4.88, 9.322], [8.57, 8.709, 11.527], [8.481, 4.65, 12.761], [9.181, 1.003, 5.591], [1.27, 0.757, 8.822], [7.424, 9.62, 12.25], [5.504, 4.434, 14.026], [0.269, 9.429, 5.726], [5.67, 9.144, 5.758], [10.114, 9.139, 11.784], [3.493, 7.392, 9.306], [2.613, 5.385, 7.566], [8.412, 7.281, 12.253], [7.86, 4.992, 8.127], [8.038, 2.604, 7.308], [5.84, 9.836, 11.911], [3.978, 0.631, 5.726], [2.709, 4.539, 6.182], [8.7, 5.87, 10.246], [3.604, 8.499, 10.492], [3.137, 3.019, 6.479], [5.168, 0.045, 8.023], [8.206, 8.943, 8.35], [0.977, 9.873, 9.637], [0.126, 0.5, 6.108], [1.202, 4.577, 5.589], [2.591, 0.856, 7.895], [2.241, 4.06, 10.335], [9.595, 8.329, 7.771], [6.825, 8.054, 6.032], [5.002, 8.51, 11.332], [2.78, 1.459, 6.394], [4.192, 2.186, 9.619], [8.992, 4.563, 5.788], [8.003, 5.794, 11.739], [10.44, 6.802, 5.797], [6.442, 2.064, 14.971], [10.389, 5.257, 6.27], [1.072, 9.639, 11.25], [3.793, 6.082, 8.406], [0.647, 3.137, 12.169], [9.956, 3.784, 9.889], [5.059, 5.122, 12.559], [3.939, 5.173, 5.294], [8.042, 10.459, 7.784], [7.034, 8.044, 7.661], [0.086, 0.824, 7.721], [4.993, 6.322, 7.363], [9.786, 8.22, 6.156], [7.77, 4.099, 6.777], [8.212, 8.824, 9.943], [9.235, 4.966, 8.996], [4.674, 0.617, 9.494], [6.305, 4.276, 6.119], [5.329, 0.082, 6.4], [0.829, 3.282, 10.583], [7.97, 1.132, 6.673], [10.423, 5.112, 7.905], [1.614, 0.359, 12.076], [4.534, 8.798, 17.961], [10.001, 3.662, 20.039], [5.868, 7.162, 23.675], [10.003, 7.152, 20.144], [9.046, 3.632, 16.208], [10.496, 2.253, 17.94], [4.67, 0.081, 20.077], [5.312, 0.949, 17.915], [8.63, 1.911, 21.913], [1.91, 8.908, 23.301], [4.497, 0.159, 22.202], [3.97, 0.976, 15.627], [9.744, 3.661, 22.202], [5.812, 5.479, 19.619], [5.909, 5.406, 21.719], [1.979, 7.248, 19.573], [7.231, 4.033, 19.317], [4.791, 3.586, 19.938], [8.31, 7.157, 23.727], [3.058, 0.158, 23.726], [3.381, 5.409, 21.914], [9.54, 0.269, 16.306], [0.617, 7.161, 23.673], [7.175, 7.059, 19.12], [5.868, 3.658, 23.677], [0.66, 8.907, 21.716], [3.058, 3.658, 23.729], [1.91, 5.408, 23.301], [8.309, 0.158, 23.725], [7.162, 8.908, 23.302], [1.93, 9.173, 14.406], [1.91, 1.906, 23.301], [2.031, 0.115, 19.891], [0.658, 5.409, 21.715], [7.813, 1.861, 18.133], [0.832, 8.961, 19.601], [4.867, 7.257, 20.149], [3.381, 1.91, 21.913], [8.632, 8.908, 21.912], [8.63, 5.41, 21.911], [3.16, 7.226, 17.82], [3.941, 6.226, 12.829], [5.091, 3.386, 17.052], [9.82, 8.655, 18.087], [8.309, 3.66, 23.729], [5.908, 1.9, 21.719], [3.405, 3.862, 18.047], [0.658, 1.9, 21.717], [4.386, 2.991, 15.245], [7.237, 0.081, 19.861], [7.161, 1.907, 23.303], [6.008, 8.927, 19.424], [3.474, 0.1, 18.389], [0.843, 5.448, 19.639], [1.112, 1.984, 19.64], [8.877, 3.61, 18.319], [4.495, 3.66, 22.205], [6.166, 1.862, 19.457], [3.058, 7.158, 23.727], [5.909, 8.906, 21.719], [9.99, 0.154, 19.916], [9.747, 0.16, 22.2], [7.161, 5.408, 23.303], [3.381, 8.909, 21.912], [0.618, 3.66, 23.671], [4.496, 7.16, 22.202], [5.868, 0.16, 23.675], [0.617, 0.159, 23.673], [7.158, 9.393, 17.599], [8.644, 0.004, 18.292], [2.75, 3.821, 16.131], [9.747, 7.159, 22.2], [5.132, 10.27, 13.299], [2.21, 7.06, 13.731], [4.487, 5.707, 18.13], [7.594, 3.788, 14.467], [1.961, 9.184, 17.77], [0.032, 7.02, 15.277], [5.968, 0.239, 15.885], [3.025, 0.356, 13.65], [2.04, 3.779, 19.833], [8.906, 7.124, 18.64], [2.227, 8.37, 11.442], [2.668, 1.921, 18.237], [1.906, 5.394, 17.925], [9.75, 5.538, 18.097], [1.433, 4.933, 13.902], [10.089, 1.987, 16.11], [0.784, 5.184, 16.008], [0.535, 8.91, 15.983], [2.621, 6.976, 15.971], [0.515, 2.584, 14.712]]}, "structure_after_r2SCAN": {"cell_angstrom": [10.5, 10.5, 29.0], "elements": "O O O O Si O O Si O O O Si O O Si O O Si O O O O O O O O O O Si O Si O Si O O Si O Si O O O O Si O Si O O Si O O Si Si Si O O Si O O O O O Si Si O Si Si O Si Si Si O O O O O O O O O O O Hf Hf O Hf Hf O O O O O O O O O O O O O Hf O Hf O Hf O O O Hf O O O O Hf O O O O O Hf O Hf O Hf Hf Hf Hf Hf Hf Hf Hf O O O Hf Hf O O Hf O O O Hf O Hf O Sm O Sm O O Sm Sm O Ga O O O O O Ga Sm Sm O O", "tags": "10111101010011110011001101001001100010001001010101010111000000010100100111211111222121211122212122222212121112221111221211211111212212222222111211111111111111111111", "positions_angstrom": [[1.136, 1.914, 9.848], [8.316, 8.392, 5.45], [4.55, 3.795, 11.655], [2.949, 2.855, 13.678], [1.481, 3.543, 13.506], [6.437, 5.578, 11.717], [6.318, 6.711, 5.271], [3.849, 3.695, 10.208], [1.421, 1.264, 5.525], [5.81, 0.478, 10.666], [6.534, 1.057, 5.95], [5.37, 5.598, 5.963], [3.557, 10.067, 9.928], [4.435, 4.905, 9.326], [8.575, 8.713, 11.506], [8.65, 4.674, 12.641], [9.181, 1.003, 5.591], [1.27, 0.757, 8.822], [7.472, 9.682, 12.227], [5.482, 4.488, 14.008], [0.269, 9.429, 5.726], [5.67, 9.144, 5.758], [10.135, 9.08, 11.747], [3.483, 7.413, 9.278], [2.613, 5.385, 7.566], [8.334, 7.306, 12.235], [7.86, 4.992, 8.127], [8.038, 2.604, 7.308], [5.886, 9.845, 11.862], [3.978, 0.631, 5.726], [2.709, 4.539, 6.182], [8.753, 5.951, 10.198], [3.65, 8.523, 10.449], [3.137, 3.019, 6.479], [5.168, 0.045, 8.023], [8.206, 8.943, 8.35], [0.981, 9.855, 9.594], [0.126, 0.5, 6.108], [1.202, 4.577, 5.589], [2.591, 0.856, 7.895], [2.254, 4.077, 10.272], [9.595, 8.329, 7.771], [6.825, 8.054, 6.032], [5.086, 8.53, 11.23], [2.78, 1.459, 6.394], [4.198, 2.207, 9.581], [8.992, 4.563, 5.788], [8.055, 5.801, 11.683], [10.44, 6.802, 5.797], [6.185, 2.032, 14.898], [10.389, 5.257, 6.27], [1.065, 9.645, 11.202], [3.793, 6.082, 8.406], [0.716, 3.157, 12.136], [9.943, 3.794, 9.901], [5.072, 5.114, 12.504], [3.939, 5.173, 5.294], [8.042, 10.459, 7.784], [7.034, 8.044, 7.661], [0.086, 0.824, 7.721], [4.993, 6.322, 7.363], [9.786, 8.22, 6.156], [7.77, 4.099, 6.777], [8.19, 8.844, 9.938], [9.235, 4.966, 8.996], [4.691, 0.651, 9.475], [6.305, 4.276, 6.119], [5.329, 0.082, 6.4], [0.842, 3.304, 10.549], [7.97, 1.132, 6.673], [10.423, 5.112, 7.905], [1.505, 0.44, 11.961], [4.521, 9.228, 17.57], [9.896, 4.203, 19.819], [5.775, 7.706, 23.428], [9.908, 7.653, 19.909], [8.951, 4.005, 16.013], [10.524, 2.83, 17.739], [4.535, 0.637, 19.79], [5.424, 1.041, 17.677], [8.538, 2.455, 21.666], [1.818, 9.452, 23.054], [4.404, 0.703, 21.955], [3.703, 1.097, 15.778], [9.651, 4.205, 21.955], [5.759, 6.065, 19.412], [5.816, 5.95, 21.472], [1.897, 7.725, 19.375], [7.123, 4.646, 18.997], [4.694, 4.156, 19.767], [8.217, 7.701, 23.481], [2.965, 0.703, 23.479], [3.289, 5.953, 21.667], [9.34, 0.724, 16.135], [0.524, 7.705, 23.426], [7.091, 7.603, 18.999], [5.775, 4.202, 23.43], [0.567, 9.451, 21.47], [2.965, 4.202, 23.482], [1.817, 5.952, 23.054], [8.216, 0.702, 23.479], [7.07, 9.452, 23.056], [1.923, 9.46, 14.246], [1.818, 2.451, 23.055], [1.96, 0.559, 19.546], [0.566, 5.953, 21.468], [7.778, 2.375, 17.994], [0.796, 9.429, 19.361], [4.701, 7.823, 19.857], [3.288, 2.454, 21.666], [8.54, 9.452, 21.666], [8.537, 5.954, 21.664], [3.166, 7.669, 17.616], [4.018, 6.283, 12.63], [5.081, 3.474, 17.236], [9.769, 9.16, 17.909], [8.216, 4.204, 23.482], [5.816, 2.445, 21.473], [3.341, 4.375, 18.015], [0.565, 2.444, 21.47], [4.369, 3.085, 15.361], [7.152, 0.578, 19.633], [7.068, 2.451, 23.057], [5.882, 9.522, 19.168], [3.386, 0.559, 17.948], [0.736, 5.974, 19.404], [1.082, 2.434, 19.441], [8.78, 4.134, 18.15], [4.403, 4.204, 21.959], [5.959, 2.401, 19.05], [2.965, 7.702, 23.48], [5.816, 9.451, 21.472], [9.947, 0.708, 19.677], [9.654, 0.704, 21.953], [7.068, 5.953, 23.057], [3.288, 9.453, 21.665], [0.525, 4.205, 23.424], [4.403, 7.705, 21.956], [5.776, 0.704, 23.428], [0.524, 0.703, 23.426], [7.216, 9.672, 17.42], [8.542, 0.489, 18.166], [2.847, 4.19, 16.065], [9.654, 7.704, 21.953], [5.157, 10.212, 13.26], [2.288, 7.262, 13.637], [4.5, 6.125, 17.867], [7.57, 3.653, 14.236], [1.909, 9.568, 17.481], [0.178, 7.303, 15.048], [5.833, 0.007, 15.716], [3.057, 0.587, 13.466], [1.941, 4.296, 19.643], [8.787, 7.658, 18.427], [2.282, 8.452, 11.407], [2.707, 2.418, 18.144], [1.845, 5.893, 17.715], [9.626, 6.06, 17.849], [1.456, 5.132, 13.718], [10.014, 2.376, 16.03], [0.653, 5.353, 15.845], [0.373, 9.323, 15.724], [2.935, 7.352, 15.759], [0.55, 2.904, 14.692]]}, "notes_on_the_results": {"known_limit": "Where our DFT code holds a lanthanide's 4f shell in the core, it uses pslibrary's PAW files with an added f projector. That projector was set by agreement with VASP, so a repeat in VASP isn't wholly independent. "}, "run_times": ["melt and quench of 2 cells with the learned potential PET-MAD, 64 runs (164 atoms): 3,313 to 5,301 s each on 4 vCPUs (AMD EPYC, Intel Xeon).", "r²SCAN relaxation in our DFT code, 128 runs (164 atoms): 157 to 1,051 s each on 16 vCPUs (AMD EPYC, Intel Xeon).", "HSE06 single point in our DFT code, 4 runs (164 atoms): 526 to 1,251 s each on 16 vCPUs (AMD EPYC, Intel Xeon)."]}